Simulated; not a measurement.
{"formula": "Ba4SrAu5", "space_group": "P4/mmm", "property": "orbital make-up of the electronic states", "method": {"name": "r²SCAN, with Löwdin's projections of the states", "program": "our DFT code", "known_error": "In our tests on 61 crystals, our DFT code and VASP agreed within 0.05 eV on a centre and 1 point on a share nine times in ten, but another choice of orbitals often changes a share by 10 to 60% of itself, and typically moves a centre by 0.1 eV, or by 0.3 for an early metal's d and 0.7 for a metal's p."}, "notes": ["Our DFT code projects the states on free atoms' orbitals, made orthogonal by Löwdin's method, and our own script averages over energy, so counts and shares are approximate.", "A shell's centre is the mean energy of the middle 80% of its filled states, over all its element's atoms, and its marks are the means around their 10% and 90% points. Its count includes its share of the bonds, so a formally empty shell has one too.", "Energies are from the Fermi level, and states are counted down to −12 eV, or −17 for Ba 5p. A shell may have gaps between its marks, so its centre is a mean and needn't be a level. Weight in a distant band can pull a mark far out, and the centre too.", "Densities of states are of both spins, and are converged to about 5%, except beside narrow peaks and in dips. Those at the Fermi level are averaged over about 0.1 eV, so beside a steep edge they take in its tail.", "The rest of the states lies in shells that aren't named, such as most elements' outer s, or in no orbital, as between the atoms. Most metals' empty p shells aren't projected on, so their neighbours' counts and shares take in part of that weight.", "The empty d shells of Ba and Sr are projected on for the shares, and not for the counts.", "The d shells of Ba and Sr are wide enough to take in part of the neighbours' states, so their weight at the Fermi level can be too high.", "These states are calculated without spin–orbit coupling, which would split Au 5d and Ba 5p."], "structure": {"cell": {"a": 3.955, "c": 19.712}, "sites": [["Ba", "2g", 0, 0, 0.1948], ["Ba", "2g", 0, 0, 0.3983], ["Sr", "1a", 0, 0, 0], ["Au", "1d", 0.5, 0.5, 0.5], ["Au", "2h", 0.5, 0.5, 0.0897], ["Au", "2h", 0.5, 0.5, 0.2968]], "relaxed_in": "r²SCAN", "starting_structure": "a calculated one from the Alexandria database"}, "values": {"filled_shells": {"Ba 5p": {"electrons_per_atom": 6.0, "centre_eV": -14.33, "lower_mark_eV": -14.7, "upper_mark_eV": -14.0}, "Au 5d": {"electrons_per_atom": 9.9, "centre_eV": -4.58, "lower_mark_eV": -4.9, "upper_mark_eV": -4.1}}, "states_at_the_fermi_level_per_eV_per_atom": 0.78, "mean_states_per_eV_per_atom_in_ranges_from_the_fermi_level": {"−1.5 to 0 eV": 0.33, "−0.3 to 0 eV": 0.7, "0 to 0.3 eV": 0.81, "0 to 1.5 eV": 0.81}, "shares_at_the_fermi_level_percent": {"Ba 5d": 55, "Sr 4d": 10, "Au 5d": 3, "the rest": 32}, "states_at_the_fermi_level_per_eV_per_atom_of_its_element": {"Ba 5d": 1.07, "Sr 4d": 0.79, "Au 5d": 0.054}}, "ground_state": {"method": "r²SCAN", "program": "our DFT code", "energy_above_hull_meV_per_atom": 35, "magnetic_order": "none"}, "notes_on_the_results": {"notes": ["Within 1.5 eV of the Fermi level the density of states, per eV and atom and averaged over about 0.1 eV, is highest (1.37) at the upper end of that range. Within 1.5 eV of the Fermi level it is lowest (0.041) at the lower end of that range."]}, "run_times": {"this_property": ["Our DFT code, r²SCAN single point with density of states, 2 runs (10 atoms, 243 k-points, 1,156-point k-mesh for the density of states): 22 to 24 s each on 16 vCPUs (AMD EPYC).", "Of these, the runs added for the analysis of the shells (methods run: r²SCAN) used 6.4 vCPU-minutes.", "Of these, the runs added for the analysis of the Fermi level (methods run: r²SCAN) used 5.9 vCPU-minutes.", "A calculation may also rest on runs that weren't added for it."]}}